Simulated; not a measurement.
{"formula": "In2Te2Se", "space_group": "Cc", "property": "self-trapping of a carrier as a small polaron", "of": {"carrier": "electron"}, "method": {"name": "r²SCAN+rVV10 supercell at one k-point, searched from several distortions in PBEsol, with the carrier's self-interaction avoided by taking its energy from an orbital of the distorted, neutral cell and its forces from a run with a twentieth of it, and corrected for the cell's size", "program": "VASP 6.6.1, with our DFT code for the permittivities, and pydefect 0.10.1 for the correction", "known_error": "In 34 cases in oxides and halides, of which only three were free holes, it agreed with measurement on whether a carrier traps itself."}, "notes": ["A starting distortion around a single atom was calculated for In, and for no other element.", "Only a few of the crystal's bonds and sites were distorted, so a trap elsewhere isn't ruled out.", "The values leave out spin–orbit coupling.", "The remaining notes are on the crystal's structure and ground state.", "The gap in r²SCAN+rVV10 is typically 20 to 30% too narrow, by our tests.", "With spin–orbit coupling a gap in r²SCAN+rVV10 is usually too narrow, so it needn't be nearer the real one than the gap without."], "values": {"trapping_energy_eV": 0.0}, "structure": {"cell": {"a": 7.445, "b": 12.829, "c": 7.536, "beta": 109.44}, "sites": [["In", "4a", 0, 0.0895, 0], ["In", "4a", 0.046, 0.2575, 0.5094], ["Te", "4a", 0.1494, 0.2773, 0.9034], ["Te", "4a", 0.1939, 0.076, 0.3937], ["Se", "4a", 0.1397, 0.4185, 0.3629]], "relaxed_in": "r²SCAN+rVV10", "starting_structure": "a calculated one, made by putting other elements into a structure from the Materials Project or the Crystallography Open Database and relaxing it with the learned potential PET-OMat"}, "ground_state": {"method": "r²SCAN+rVV10", "program": "our DFT code", "energy_above_hull_meV_per_atom": 11, "magnetic_order": "none"}, "notes_on_the_results": {"notes": ["The supercell has 50 atoms, and its images lie 12.2 Å apart. In that cell, at one mean-value k-point, away from Γ, VASP relaxed three starting distortions with PBEsol, in which none bound the electron, and then the likeliest of them with r²SCAN+rVV10. In r²SCAN+rVV10, at that k-point, the undistorted cell's lowest empty orbital is 47% on In, 33% on Te and 20% on Se, counting only what lies within spheres about the atoms, which would miss much of it if it is s-like.", "No self-trapped electron was found. Held on and around one In (one with 1 Se and 3 Te neighbours), it costs 0.47 eV more than a free electron at the conduction-band bottom, and is on the verge of spreading out. So the trapping energy is given as 0. A large polaron, wider than the cell, isn't ruled out."]}, "run_times": {"this_property": ["Our DFT code, r²SCAN single point, 2 runs (10 atoms): 18 s (3×3×3 k-mesh) and 29 s (5×5×5 k-mesh) on 4 vCPUs.", "Our DFT code, r²SCAN single point with band energies, 2 runs (10 atoms, 3×3×3 k-mesh): 8 s (bands at 5 k-points) and 52 s (bands at 76 k-points) on 4 vCPUs.", "Our DFT code, r²SCAN DFPT Γ-point phonons, permittivity and Born charges with their ground state (10 atoms, 84 k-points, 135-point k-mesh for the density and further k-points of its own for the field's response): 7.0 min on 4 vCPUs (AMD EPYC).", "pydefect, finite-size charge corrections: 4 s on 4 vCPUs (AMD EPYC)."]}}